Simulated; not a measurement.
{"formula": "Ca6Pd3Pt", "space_group": "P2_1/m", "property": "relaxed structure and formation energy", "method": {"name": "r²SCAN", "program": "our DFT code", "known_error": "On alloys and other crystals with few anions or none in our tests, it missed measured formation enthalpies by 0.05 eV per atom and volumes by 1.5% on average. Its competing phases and elements may have used any of our builds. Put on one zero, their energies agreed within 0.13 meV per atom in nine of ten, but about one magnetic run in fifty ended in another state."}, "notes": ["A learned potential took the relaxation's first steps, and DFT finished it. No distortion of lower symmetry was looked for, except any that an order of spins or orbitals brings, so the crystal may be unstable against one.", "The values with spin–orbit coupling rest on a further run, with no atom moved. All the others leave it out. In our tests on six compounds, our DFT code and VASP differed by 0.01 eV per atom on average in the coupling's effect on the formation energy.", "The hull is built from a list of measured and predicted phases of these elements, in the same method. Most of those were relaxed by a learned potential and then loosely by DFT, which in a few left the potential's cell as it was.", "In our tests the cohesive energies of 22 transition metals missed by 0.4 eV per atom on average, and a compound carries its elements' errors in proportion.", "The states at the Fermi level are averaged over about 0.1 eV.", "A label such as Ca1 counts that element's sites, in the structure's order.", "The formation energy is relative to fcc Ca, fcc Pd (ferromagnetic in r²SCAN, unlike the real metal; the moments lower that metal by about 10 meV per Pd atom) and fcc Pt.", "Our list of phases has no other structure of this formula, so none was compared."], "values": {"formation_energy_eV_per_atom": -0.616, "energy_above_hull_meV_per_atom": 77, "cohesive_energy_eV_per_atom": 3.66, "band_gap_eV": 0.0, "states_at_fermi_level_per_eV_per_atom": 0.39, "unenhanced_sommerfeld_coefficient_mJ_per_K2_per_mol_of_atoms": 0.93, "density_g_per_cm3": 4.71, "volume_Å3_per_atom": 26.62, "magnetic_order": "none", "formation_energy_with_spin_orbit_eV_per_atom": -0.602, "band_gap_with_spin_orbit_eV": 0.0, "states_at_fermi_level_with_spin_orbit_per_eV_per_atom": 0.41, "dimensions_of_bonding": 3, "is_polar": false, "nearest_neighbours_Å": {"Pd–Pd": 2.83, "Ca–Pd": 2.84, "Pd–Pt": 2.84}, "neighbours": {"Ca1": "4 Pd (1 at 2.84, 2 at 3.00 and 1 at 3.54 Å) and 2 Ca at 3.51 Å", "Ca2": "4 Pd (1 at 3.01, 2 at 3.05 and 1 at 3.34 Å) and 5 Ca (1 at 3.70, 2 at 3.74 and 2 at 3.84 Å)", "Ca3": "2 Pd at 2.91 Å, 3 Pt (2 at 2.96 and 1 at 3.55 Å) and 8 Ca at 3.52 to 3.86 Å", "Ca4": "4 Pd (2 at 2.92, 1 at 3.14 and 1 at 3.17 Å), 1 Pt at 3.07 Å and 6 Ca at 3.69 to 3.88 Å", "Ca5": "5 Pd (2 at 2.94, 1 at 3.09 and 2 at 3.28 Å), 2 Pt at 3.07 Å and 5 Ca (1 at 3.30, 2 at 3.69 and 2 at 3.74 Å)", "Ca6": "3 Pd (1 at 2.86 and 2 at 2.89 Å), 2 Pt at 2.91 Å and 7 Ca at 3.30 to 3.70 Å", "Pd1": "1 Pt at 2.84 Å and 8 Ca at 2.89 to 3.54 Å", "Pd2": "2 Pd at 2.83 Å and 7 Ca at 2.92 to 3.34 Å", "Pd3": "7 Ca at 2.84 to 3.14 Å", "Pt": "1 Pd at 2.84 Å and 8 Ca (7 at 2.91 to 3.07 and 1 at 3.55 Å)"}, "lowest_mixture_of_other_formulas": [{"formula": "Ca3Pd2", "space_group": "R-3", "share_of_atoms": 0.75, "formation_energy_eV_per_atom": -0.621, "structure_is_from": "the Materials Project"}, {"formula": "Ca3Pt2", "space_group": "R-3", "share_of_atoms": 0.25, "formation_energy_eV_per_atom": -0.911, "structure_is_from": "the Materials Project"}], "energy_above_that_mixture_meV_per_atom": 77}, "structure": {"cell": {"a": 10.666, "b": 4.227, "c": 12.604, "beta": 110.46}, "sites": [["Ca", "2e", 0.0221, 0.25, 0.3906], ["Ca", "2e", 0.0758, 0.25, 0.9105], ["Ca", "2e", 0.3988, 0.25, 0.5699], ["Ca", "2e", 0.6506, 0.25, 0.2011], ["Ca", "2e", 0.6523, 0.25, 0.8936], ["Ca", "2e", 0.751, 0.25, 0.6733], ["Pd", "2e", 0.144, 0.25, 0.1632], ["Pd", "2e", 0.4058, 0.25, 0.9686], ["Pd", "2e", 0.7996, 0.25, 0.4643], ["Pt", "2e", 0.4206, 0.25, 0.2951]], "relaxed_in": "r²SCAN", "before_relaxation": {"source": "a calculated one from the Alexandria database", "space_group": "P2_1/m", "cell": {"a": 10.766, "b": 4.207, "c": 12.738, "beta": 110.6}, "sites": [["Ca", "2e", 0.0215, 0.25, 0.3895], ["Ca", "2e", 0.0775, 0.25, 0.9097], ["Ca", "2e", 0.3992, 0.25, 0.5687], ["Ca", "2e", 0.6511, 0.25, 0.203], ["Ca", "2e", 0.6527, 0.25, 0.8933], ["Ca", "2e", 0.7517, 0.25, 0.6734], ["Pd", "2e", 0.1417, 0.25, 0.1605], ["Pd", "2e", 0.4042, 0.25, 0.9671], ["Pd", "2e", 0.8012, 0.25, 0.4644], ["Pt", "2e", 0.4212, 0.25, 0.2948]]}}, "notes_on_the_results": {"notes": ["No lower state came from starting with parallel spins."]}, "run_times": {"relaxation_and_ground_state": ["The learned potential PET-MAD, first guess at the structure, which DFT may not use (20 atoms): 11 s on 4 vCPUs (AMD EPYC).", "Our DFT code, r²SCAN single point (20 atoms, 18 k-points, spin-polarised): 1.9 min on 4 vCPUs (Intel Xeon).", "Our DFT code, r²SCAN single point, 4 runs (20 atoms): from 19 s (60 k-points, light settings) to 31 s (168 k-points) on 16 vCPUs (Intel Xeon), summing to 98 s.", "Our DFT code, r²SCAN relaxation (20 atoms, 72 k-points, 4 steps): 33 s on 16 vCPUs (Intel Xeon).", "Our DFT code, r²SCAN single point with band energies (20 atoms, 84 k-points, bands at 140 k-points): 58 s on 16 vCPUs (Intel Xeon).", "Our DFT code, r²SCAN single point with density of states (20 atoms, 48 k-points, 384-point k-mesh for the density of states): 41 s on 16 vCPUs (Intel Xeon).", "Our DFT code, r²SCAN+SOC single point with density of states (20 atoms, 48 k-points, 384-point k-mesh for the density of states): 2.8 min on 16 vCPUs (Intel Xeon).", "Together these used 1.9 vCPU-hours."]}}